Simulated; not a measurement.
{"formula": "YSc4Rh5", "space_group": "P4/mmm", "property": "plasma frequency and Fermi velocity", "method": {"name": "r²SCAN", "program": "The DFT code and BoltzTraP2 26.3.1", "known_error": "In our tests on 28 metals, its plasma frequencies missed the measured ones by 13% in the median and were mostly too high, most of all in the magnets Fe and FeSn, at 1.7 and 2.6 times the measured."}, "notes": ["BoltzTraP2 interpolated the bands from 14309 irreducible k-points. The sums over the Fermi surface are at 300 K, without spin–orbit coupling. The plasma frequency is Drude's, unscreened. All electrons are taken to have one mean free path λ, which isn't calculated. Correlations that make electrons heavier are left out."], "values": {"plasma_frequency_eV": 4.35, "rms_fermi_velocity_1e5_m_per_s": 6.06, "resistivity_times_mean_free_path_1e-16_ohm_m2": 17.0, "lowest_plasma_frequency_eV": 4.19, "highest_plasma_frequency_eV": 4.65, "resistivity_times_mean_free_path_along_best_axis_1e-16_ohm_m2": 14.0, "resistivity_times_mean_free_path_along_worst_axis_1e-16_ohm_m2": 19.0}, "structure": {"cell": {"a": 3.239, "c": 16.388}, "sites": [["Y", "1a", 0, 0, 0], ["Sc", "2g", 0, 0, 0.2069], ["Sc", "2g", 0, 0, 0.4024], ["Rh", "1d", 0.5, 0.5, 0.5], ["Rh", "2h", 0.5, 0.5, 0.1126], ["Rh", "2h", 0.5, 0.5, 0.3057]], "relaxed_in": "r²SCAN", "starting_structure": "a calculated one from the Alexandria database"}, "ground_state": {"method": "r²SCAN", "program": "dft", "energy_above_hull_meV_per_atom": 17, "magnetic_order": "none"}, "notes_on_the_results": {"notes": ["The plasma frequency is 4.19 eV in the ab plane and 4.65 along c, with a root mean square of 4.35. On their own k-mesh, these sums have 0.34 states per eV and atom at the Fermi level.", "The resistivity times λ is 19.0 × 10⁻¹⁶ Ω m² in the ab plane and 14.0 along c, with a harmonic mean of 17.0."]}, "run_times": {"this_property": ["r²SCAN single point with band energies (10 atoms, 288 k-points, bands at 56 k-points): 21 s on 4 vCPUs (AMD EPYC).", "r²SCAN single point with band energies, 29 runs (10 atoms, 288 k-points): from 9 s (bands at 304 k-points) to 30 s (bands at 1,100 k-points) on 16 vCPUs, summing to 11 min.", "BoltzTraP2, band interpolation and Boltzmann transport, 5 runs (10 atoms, 11 bands): from 8 s (304 irreducible k-points) to 29 s (1,965 irreducible k-points) on 4 vCPUs (AMD EPYC), summing to 67 s.", "BoltzTraP2, band interpolation and Boltzmann transport, 2 runs (10 atoms, 11 bands): 2.1 min (5,166 irreducible k-points) and 19 min (14,309 irreducible k-points) on 32 vCPUs (Intel Xeon).", "Together these used 14 vCPU-hours."]}}